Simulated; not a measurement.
{"formula": "LaCo2GaN", "space_group": "Cmcm", "property": "altermagnetism and spin splitting", "method": {"name": "r²SCAN", "program": "dft", "known_error": "Its classing of a given order agreed with a second analysis for all 137 antiferromagnets in our tests, so it is as sure as the calculated order and structure."}, "notes": ["The remaining notes are on the crystal's structure and ground state.", "r²SCAN can give a metal moments that are too large, or that the real one lacks, and can choose the wrong order.", "r²SCAN puts the magnetic metals Cr, Fe and Co too low in energy beside many of their compounds, so this crystal's energy above the hull may be too high."], "caution": "The crystal's structure or ground state is in some doubt; see the notes after the results.", "values": {"is_altermagnet": false, "largest_spin_moment_within_a_sphere_μB": 1.34, "best_other_order_less_best_altermagnet_meV_per_magnetic_atom": -85}, "structure": {"cell": {"a": 3.916, "b": 11.087, "c": 6.882}, "sites": [["La", "4c", 0, 0.4445, 0.25], ["Co", "8f", 0, 0.1587, 0.0616], ["Ga", "4c", 0, 0.7249, 0.25], ["N", "4a", 0, 0, 0]], "relaxed_in": "r²SCAN", "starting_structure": "a calculated one from the Alexandria database"}, "ground_state": {"method": "r²SCAN", "program": "dft", "energy_above_hull_meV_per_atom": 137, "magnetic_order": "antiferromagnetic"}, "notes_on_the_results": {"notes": ["In the calculated order, spins are parallel out to 2.59 Å, and opposed in half of the Co–Co pairs at 2.94 Å and in all at 3.62 Å. The real crystal's pattern can be another.", "It isn't an altermagnet, since a translation takes one spin's atoms to the other's, which makes the two spins' bands the same at every k-point. Of the orders that were searched, the best altermagnet lies 85 meV per Co higher. That compares the best order of each sort on the structure and k-points of the search's rougher runs, and so leaves out what each gains by relaxing.", "The remaining notes are on the crystal's structure and ground state.", "In its magnetic order, a distortion strains the crystal by up to 0.2% and shifts atoms by up to 0.02 Å, which is averaged out in the structure that is given."]}}